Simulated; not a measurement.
{"formula": "C16H17NSi", "space_group": "P2_1/m", "property": "band gap", "method": {"name": "HSE06, without phonons or spin–orbit coupling, but for the values that name the coupling", "program": "dft", "known_error": ""}, "notes": ["Coordinates of k are in the reciprocal axes of the conventional cell."], "structure": {"cell": {"a": 9.048, "b": 6.9, "c": 10.465, "beta": 96.29}, "sites": [["N", "2e", 0.2523, 0.25, 0.4189], ["H", "2e", 0.0448, 0.25, 0.9719], ["H", "2e", 0.0725, 0.25, 0.738], ["H", "2e", 0.3486, 0.25, 0.7381], ["H", "2e", 0.4548, 0.25, 0.5289], ["H", "2e", 0.4442, 0.25, 0.9885], ["H", "2e", 0.653, 0.25, 0.1662], ["H", "2e", 0.6717, 0.25, 0.3987], ["H", "2e", 0.7733, 0.25, 0.9643], ["H", "2e", 0.8215, 0.25, 0.6101], ["H", "4f", 0.2783, 0.1214, 0.9443], ["H", "4f", 0.311, 0.582, 0.2643], ["H", "4f", 0.4731, 0.0468, 0.317], ["H", "4f", 0.4493, 0.5499, 0.1595], ["Si", "2e", 0.2973, 0.25, 0.1718], ["C", "2e", -0.004, 0.25, 0.0619], ["C", "2e", 0.0177, 0.25, 0.2924], ["C", "2e", 0.0326, 0.25, 0.531], ["C", "2e", 0.0881, 0.25, 0.1774], ["C", "2e", 0.1036, 0.25, 0.4167], ["C", "2e", 0.1233, 0.25, 0.6487], ["C", "2e", 0.2755, 0.25, 0.6492], ["C", "2e", 0.3348, 0.25, 0.5311], ["C", "2e", 0.3241, 0.25, -0.0048], ["C", "2e", 0.7733, 0.25, 0.1687], ["C", "2e", 0.7922, 0.25, 0.4055], ["C", "2e", 0.8404, 0.25, 0.0569], ["C", "2e", 0.8603, 0.25, 0.2886], ["C", "2e", 0.8744, 0.25, 0.522], ["C", "4f", 0.3921, 0.0203, 0.2337]], "relaxed_in": "r²SCAN+rVV10", "starting_structure": "a measured one from the Crystallography Open Database"}, "values": {"band_gap_eV": 3.7, "gap_type": "indirect", "valence_top_at": "zone-boundary point k = (0.5, 0, −0.5)", "conduction_bottom_at": "Γ", "least_direct_gap_eV": 3.75, "least_direct_gap_at": "Γ", "band_gap_with_spin_orbit_eV": 3.7}, "ground_state": {"method": "r²SCAN+rVV10", "program": "dft", "energy_above_hull_meV_per_atom": 168, "band_gap_eV": 3.07, "magnetic_order": "none"}, "notes_on_the_results": {"notes": ["Spin–orbit coupling doesn't change the gap in r²SCAN on this structure, and so is taken not to change HSE06's."]}, "run_times": {"this_property": ["HSE06 single point with band energies (70 atoms, 12 k-points, bands at 6 k-points): 22 s on 32 vCPUs (AMD EPYC).", "r²SCAN single point, 2 runs (70 atoms): 7 s (18 k-points) and 14 s (72 k-points) on 16 vCPUs (AMD EPYC).", "r²SCAN single point with band energies, 2 runs (70 atoms, 18 k-points): 13 s (bands at 20 k-points) and 21 s (bands at 45 k-points) on 16 vCPUs (AMD EPYC).", "r²SCAN+SOC single point with band energies (70 atoms, 18 k-points, with a search for the band edges over many further k-points): 31 s on 16 vCPUs (AMD EPYC).", "Together these used 35 vCPU-minutes.", "Of these, the runs added for a study of the band edges with spin–orbit coupling (methods run: r²SCAN, r²SCAN+SOC) used 23 vCPU-minutes.", "A calculation may also rest on runs that weren't added for it."]}}